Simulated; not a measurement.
{"formula": "La3Au3Zn8", "space_group": "C2/m", "property": "electric field gradients and quadrupole couplings", "method": {"name": "r²SCAN", "program": "dft", "known_error": "These runs use's own PAW data, which differ from the ground state's."}, "notes": ["The gradients are for atoms at rest. Vzz is the tensor's principal value of largest size. A coupling is the size of eQVzz/h, for the isotope's tabulated quadrupole moment Q (Stone, IAEA, INDC(NDS)-0833, 2021). A site's number counts its element's sites in the structure's order.", "Spin–orbit coupling is left out, which can move the gradients at and beside Au. In our tests it moved some heavy elements' by next to nothing, and Bi's in Bi₂Se₃ by over half."], "caution": "Some of these results are doubtful; see the notes after them.", "values": {"sites": {"La1": {"Vzz_1e21_V_per_m2": -7.77, "asymmetry": 0.96, "isotope": "139La", "quadrupole_coupling_size_MHz": 38.7, "highest_NQR_line_MHz": 7.47}, "La2": {"Vzz_1e21_V_per_m2": -4.63, "asymmetry": 0.85, "isotope": "139La", "quadrupole_coupling_size_MHz": 23.1, "highest_NQR_line_MHz": 4.56}, "Au1": {"Vzz_1e21_V_per_m2": -13.7, "asymmetry": 0.51, "Vzz_axis": "at 44° to its shortest bond (to Zn)", "isotope": "197Au", "quadrupole_coupling_size_MHz": 181, "highest_NQR_line_MHz": 94.2}, "Au2": {"Vzz_1e21_V_per_m2": -22.6, "asymmetry": 0.9, "Vzz_axis": "at 24° to its shortest bond (to Zn)", "isotope": "197Au", "quadrupole_coupling_size_MHz": 299, "highest_NQR_line_MHz": 168}, "Zn1": {"Vzz_1e21_V_per_m2": 4.35, "asymmetry": 0.01, "isotope": "67Zn", "quadrupole_coupling_size_MHz": 12.8, "highest_NQR_line_MHz": 3.85}, "Zn2": {"Vzz_1e21_V_per_m2": 6.04, "asymmetry": 0.0, "isotope": "67Zn", "quadrupole_coupling_size_MHz": 17.8, "highest_NQR_line_MHz": 5.35}, "Zn3": {"Vzz_1e21_V_per_m2": 4.47, "asymmetry": 0.48, "isotope": "67Zn", "quadrupole_coupling_size_MHz": 13.2, "highest_NQR_line_MHz": 3.8}, "Zn4": {"Vzz_1e21_V_per_m2": -2.47, "asymmetry": 0.65, "isotope": "67Zn", "quadrupole_coupling_size_MHz": 7.29, "highest_NQR_line_MHz": 2.04}}}, "structure": {"cell": {"a": 16.018, "b": 4.49, "c": 9.186, "beta": 123.43}, "sites": [["La", "2a", 0, 0, 0], ["La", "4i", 0.296, 0, 0.3029], ["Au", "2c", 0, 0, 0.5], ["Au", "4i", 0.3443, 0, 0.9849], ["Zn", "4i", 0.1341, 0, 0.4147], ["Zn", "4i", 0.1369, 0, 0.846], ["Zn", "4i", 0.3396, 0, 0.692], ["Zn", "4i", 0.4992, 0, 0.6847]], "relaxed_in": "r²SCAN", "starting_structure": "a calculated one from the Alexandria database"}, "ground_state": {"method": "r²SCAN", "program": "dft", "energy_above_hull_meV_per_atom": 14, "magnetic_order": "none"}, "notes_on_the_results": {"notes": ["By Löwdin's projections in the DFT code, Au1's d orbitals hold 9.71 electrons, and dxy + dx²−y² − (dxz + dyz)/2 − dz² is +0.02, with z along the axis of Vzz; Au2's d orbitals hold 9.66 electrons, and dxy + dx²−y² − (dxz + dyz)/2 − dz² is 0.00, with z along the axis of Vzz. These counts move charge from anions to cations, so they compare only between sites with like neighbours, and to about 0.03 electron. A positive imbalance makes Vzz more positive, but uneven p orbitals, which aren't counted, often outweigh it.", "The gradient at Au1 and Au2 is less sure than the known error says. Those of linear gold(I) were 11 to 38% too small, and those of square-planar gold(III) up to 1.9 mm/s off, most of all where the measured one is near zero.", "At La1, La2, Zn1, Zn2, Zn3 and Zn4, a coarser mesh of k-points may change the gradient by up to a quarter, or by 0.04 × 10²¹ V/m² where it is small.", "Where the asymmetry is near 1, Vzz's sign and axis say little."]}, "run_times": {"this_property": ["r²SCAN single point with electric field gradients (14 atoms, 675 k-points): 27 s on 16 vCPUs (Intel Xeon).", "r²SCAN single point with electric field gradients on a coarser k-mesh as a check (14 atoms, 324 k-points): 2.5 min on 4 vCPUs (Intel Xeon).", "r²SCAN single point (14 atoms, 324 k-points): 28 s on 16 vCPUs (AMD EPYC).", "Together these used 25 vCPU-minutes."]}}